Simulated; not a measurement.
{"formula": "MnGa2MoO6", "space_group": "C2/c", "property": "phonon spectrum", "method": {"name": "harmonic phonons by finite displacements in r²SCAN+U", "program": "The DFT code for the forces and phonopy 4.13 for the interpolation, with our own scripts for the force constants and sums", "known_error": "In our tests of r²SCAN on magnetic insulators, mostly with a U, the highest optical frequency at Γ, without any longitudinal shift, was typically 1% from the measured one and at worst 35% (17 crystals), and the entropy, which lacks the spins' part, up to 22% too low (4)."}, "notes": ["The force constants are from frozen waves at 6 distinct wavevectors, on a superlattice that is at least 10 Å across.", "The LO–TO splitting is from Born charges and ε∞ found by perturbation theory with PBEsol+U, on the crystal as relaxed in PBEsol+U, with a U of 3.9 eV on Mn and 4.38 eV on Mo, so the longitudinal modes and the highest frequency are less sure than the rest.", "The optical frequencies at Γ are without the shift of the longitudinal modes.", "The sums over the modes are given whether or not the crystal survives to each temperature, and leave out anharmonicity, thermal expansion and the spins' part.", "An instability between the calculated wavevectors could be missed, as could a weak one to a uniform strain.", "The Debye temperature is that of a Debye spectrum with the same mean frequency, and can lie far from the usual one, which rests on the sound waves.", "The dispersion's lines are in the reciprocal axes of the conventional cell, and run from Γ up to the wave that doubles the primitive cell. A point with * is interpolated, which is least sure for the lowest branches, and can make a real mode imaginary. At ζ = 0 the longitudinal modes have their shift for that direction.", "Wavevectors q are in the reciprocal axes of the conventional cell.", "The remaining notes are on the crystal's structure and ground state.", "The gap in r²SCAN+U may be too narrow, but a U on Mo or W can also open a gap in a crystal that is really a metal.", "r²SCAN+U can choose the wrong magnetic order, or give one to a crystal that really has none."], "caution": "The crystal's structure or ground state is in some doubt; see the notes after the results.", "values": {"has_imaginary_modes": false, "highest_frequency_cm-1": 788, "optical_frequencies_at_gamma_cm-1": [94, 114, 116, 132, 135, 141, 155, 157, 162, 166, 175, 177, 207, 224, 232, 235, 239, 245, 247, 263, 265, 275, 281, 281, 297, 303, 311, 318, 320, 322, 350, 366, 382, 382, 387, 404, 431, 456, 465, 497, 499, 516, 530, 573, 594, 595, 602, 615, 619, 631, 652, 660, 696, 702, 713, 757, 758], "highest_longitudinal_frequency_at_gamma_cm-1": 779, "frequencies_at_zone_boundary_cm-1": {"q = (1/2, 1/2, 0)": [68, 72, 83, 85, 115, 119, 141, 143, 149, 153, 158, 170, 171, 190, 193, 200, 206, 218, 228, 232, 242, 245, 259, 268, 270, 276, 288, 290, 298, 308, 315, 326, 338, 354, 362, 381, 394, 395, 414, 433, 457, 460, 492, 505, 524, 552, 562, 598, 610, 617, 617, 623, 652, 656, 699, 701, 707, 723, 755, 772], "q = (1, 0, 0)": [69, 81, 98, 107, 109, 115, 127, 136, 145, 158, 170, 180, 182, 185, 207, 208, 209, 216, 226, 226, 232, 237, 248, 248, 252, 284, 289, 291, 314, 319, 321, 322, 330, 343, 360, 367, 391, 393, 424, 433, 446, 447, 496, 497, 519, 555, 571, 597, 602, 617, 626, 630, 650, 653, 683, 700, 721, 728, 752, 777], "q = (1/2, 1/2, 1/2)": [91, 96, 106, 114, 130, 135, 137, 142, 149, 151, 157, 158, 168, 183, 199, 199, 217, 218, 220, 221, 236, 241, 248, 274, 275, 288, 291, 298, 303, 309, 315, 315, 334, 344, 353, 374, 392, 414, 417, 453, 463, 466, 509, 514, 534, 537, 576, 592, 605, 609, 618, 625, 642, 653, 666, 701, 713, 737, 766, 778], "q = (0, 0, 1/2)": [91, 91, 108, 108, 113, 113, 136, 136, 149, 149, 159, 159, 171, 171, 194, 194, 215, 215, 228, 228, 233, 233, 260, 260, 278, 278, 296, 296, 310, 310, 334, 334, 343, 343, 350, 350, 414, 414, 438, 438, 467, 467, 510, 510, 535, 535, 581, 581, 604, 604, 623, 623, 649, 649, 676, 676, 731, 731, 775, 775], "q = (1, 0, 1/2)": [114, 114, 116, 116, 121, 121, 137, 137, 151, 151, 157, 157, 172, 172, 193, 193, 213, 213, 244, 244, 248, 248, 268, 268, 274, 274, 285, 285, 299, 299, 317, 317, 332, 332, 370, 370, 387, 387, 426, 426, 462, 462, 521, 521, 542, 542, 576, 576, 607, 607, 618, 618, 653, 653, 684, 684, 727, 727, 771, 771]}, "dispersion_cm-1": {"(ζ, 0, 0)": {"ζ = 0": [0, 0, 0, 94, 114, 116, 132, 141, 146, 155, 157, 162, 166, 175, 180, 224, 224, 235, 239, 245, 245, 247, 263, 265, 275, 281, 281, 297, 310, 316, 318, 320, 322, 350, 366, 382, 385, 387, 404, 431, 459, 465, 497, 499, 530, 543, 573, 594, 595, 615, 619, 631, 652, 660, 696, 702, 711, 742, 757, 758], "ζ = 1/2*": [48, 50, 101, 102, 118, 125, 126, 132, 142, 152, 158, 160, 177, 182, 189, 211, 221, 228, 230, 244, 248, 248, 254, 256, 264, 279, 284, 298, 299, 318, 319, 322, 325, 347, 371, 380, 386, 392, 405, 425, 452, 461, 497, 497, 524, 556, 567, 594, 601, 617, 621, 631, 653, 656, 693, 700, 716, 734, 754, 769], "ζ = 1": [69, 81, 98, 107, 109, 115, 127, 136, 145, 158, 170, 180, 182, 185, 207, 208, 209, 216, 226, 226, 232, 237, 248, 248, 252, 284, 289, 291, 314, 319, 321, 322, 330, 343, 360, 367, 391, 393, 424, 433, 446, 447, 496, 497, 519, 555, 571, 597, 602, 617, 626, 630, 650, 653, 683, 700, 721, 728, 752, 777]}, "(0, ζ, 0)": {"ζ = 0": [0, 0, 0, 94, 114, 116, 132, 135, 141, 155, 157, 162, 167, 175, 177, 207, 227, 232, 235, 239, 245, 248, 263, 267, 275, 281, 287, 297, 303, 311, 318, 320, 322, 350, 382, 382, 387, 389, 431, 446, 456, 465, 497, 516, 530, 542, 573, 594, 602, 615, 619, 621, 652, 660, 679, 697, 702, 713, 758, 770], "ζ = 1/2*": [47, 63, 91, 104, 105, 121, 126, 131, 146, 152, 163, 174, 176, 184, 193, 205, 207, 220, 223, 226, 241, 252, 259, 264, 269, 280, 295, 298, 299, 301, 310, 326, 340, 347, 362, 374, 393, 400, 435, 438, 449, 456, 495, 506, 525, 548, 571, 599, 611, 614, 617, 624, 651, 656, 683, 700, 707, 722, 755, 775], "ζ = 1": [69, 81, 98, 107, 109, 115, 127, 136, 145, 158, 170, 180, 182, 185, 207, 208, 209, 216, 226, 226, 232, 237, 248, 248, 252, 284, 289, 291, 314, 319, 321, 322, 330, 343, 360, 367, 391, 393, 424, 433, 446, 447, 496, 497, 519, 555, 571, 597, 602, 617, 626, 630, 650, 653, 683, 700, 721, 728, 752, 777]}, "(0, 0, ζ)": {"ζ = 0": [0, 0, 0, 94, 115, 116, 132, 135, 141, 155, 157, 162, 166, 175, 180, 207, 224, 234, 235, 239, 245, 247, 263, 265, 275, 281, 291, 297, 303, 318, 320, 321, 322, 350, 366, 382, 387, 404, 411, 431, 465, 478, 497, 499, 530, 547, 573, 594, 595, 615, 619, 631, 652, 660, 674, 696, 702, 757, 758, 772], "ζ = 1/4*": [52, 57, 103, 103, 115, 117, 123, 140, 144, 146, 156, 161, 166, 179, 184, 199, 207, 219, 230, 238, 238, 245, 263, 281, 282, 284, 289, 297, 301, 305, 321, 327, 330, 354, 362, 365, 392, 418, 422, 433, 467, 473, 504, 505, 531, 544, 571, 591, 599, 611, 623, 623, 652, 656, 674, 686, 709, 748, 766, 777], "ζ = 1/2": [91, 91, 108, 108, 113, 113, 136, 136, 149, 149, 159, 159, 171, 171, 194, 194, 215, 215, 228, 228, 233, 233, 260, 260, 278, 278, 296, 296, 310, 310, 334, 334, 343, 343, 350, 350, 414, 414, 438, 438, 467, 467, 510, 510, 535, 535, 581, 581, 604, 604, 623, 623, 649, 649, 676, 676, 731, 731, 775, 775]}}, "density_of_states": {"bin_width_cm-1": 40, "percent_of_modes": [0, 2, 7, 9, 8, 8, 9, 9, 6, 5, 4, 4, 3, 3, 3, 7, 4, 4, 3, 3]}, "mean_frequency_cm-1": 365, "mean_frequency_by_element_cm-1": {"Mn": 189, "Ga": 249, "Mo": 242, "O": 453}, "debye_temperature_of_the_mean_frequency_K": 700, "widest_gap_cm-1": 8, "branch_groups": [{"branches": 42, "range_cm-1": [0, 484], "kinetic_energy_percent": {"O": 47, "Ga": 26, "Mn": 14, "Mo": 13}}, {"branches": 18, "range_cm-1": [492, 788], "kinetic_energy_percent": {"O": 91}}], "zero_point_energy_meV_per_atom": 67.8, "vibrational_free_energy_meV_per_atom": {"50 K": 68, "100 K": 66, "200 K": 58, "298 K": 42, "600 K": -42, "1000 K": -208}, "vibrational_entropy_J_per_K_mol_atoms": {"50 K": 1.0, "100 K": 4.2, "200 K": 12.0, "298 K": 18.8, "600 K": 33.7, "1000 K": 45.8}, "isochoric_heat_capacity_J_per_K_mol_atoms": {"50 K": 2.4, "100 K": 7.6, "200 K": 14.9, "298 K": 18.9, "600 K": 23.1, "1000 K": 24.2}, "isochoric_specific_heat_at_298_K_J_per_g_K": 0.49, "mean_on_site_force_constant_N_per_m": {"Mn": 138, "Ga": 348, "Mo": 434, "O": 227}, "rms_displacement_along_one_axis_at_298_K_Å": {"Mn": 0.082, "Ga": 0.068, "Mo": 0.061, "O": 0.081}, "rms_displacement_along_one_axis_at_0_K_Å": {"Mn": 0.044, "Ga": 0.037, "Mo": 0.032, "O": 0.055}, "rms_displacement_by_axis_at_298_K_Å": {"Mn": {"a": 0.099, "b": 0.073, "c": 0.074}, "Ga": {"a": 0.068, "b": 0.071, "c": 0.065}, "Mo": {"a": 0.064, "b": 0.059, "c": 0.058}, "O": {"a": 0.085, "b": 0.081, "c": 0.077}}}, "structure": {"cell": {"a": 9.718, "b": 9.221, "c": 5.307, "beta": 99.38}, "sites": [["Mn", "4e", 0, 0.086, 0.25], ["Ga", "8f", 0.1902, 0.407, 0.3017], ["Mo", "4e", 0, 0.7288, 0.25], ["O", "8f", 0.1081, 0.2613, 0.0984], ["O", "8f", 0.118, 0.1021, 0.6354], ["O", "8f", 0.1359, 0.4219, 0.623]], "relaxed_in": "r²SCAN+U (U = 1.7 eV on Mn and 2.7 eV on Mo)", "starting_structure": "a calculated one from the Alexandria database"}, "ground_state": {"method": "r²SCAN+U", "program": "dft", "energy_above_hull_meV_per_atom": 56, "magnetic_order": "antiferromagnetic"}, "notes_on_the_results": {"notes": ["The zone's boundary is listed only where a wave doubles the cell. The softest mode there has 37% of its kinetic energy on Ga, 26% on Mn, 19% on Mo and 18% on O. Mn moves furthest.", "The forces are those of its calculated antiferromagnetic order at 0 K.", "The remaining notes are on the crystal's structure and ground state.", "In rougher runs, whose k-points may differ, another magnetic order lies only 1.7 meV per Mn or Mo atom above the one that is given, and has a gap in r²SCAN+U that is about 0.4 eV narrower."]}, "run_times": {"this_property": ["r²SCAN+U single point, 142 runs (spin-polarised): from 33 s (20 atoms, 128 k-points) to 4.0 min (40 atoms, 64 k-points) on 16 vCPUs, summing to 3.6 h.", "PBEsol+U single point, 4 runs (20 atoms, spin-polarised): from 21 s (24 k-points, light settings) to 32 s (48 k-points) on 4 vCPUs (Intel Xeon), summing to 1.7 min.", "PBEsol+U single point (20 atoms, 180 k-points, spin-polarised): 20 s on 16 vCPUs (AMD EPYC).", "PBEsol+U search for the lowest filling of the orbitals, 2 runs (20 atoms, 12 k-points, spin-polarised, light settings): 14 to 55 s each on 4 vCPUs.", "PBEsol+U relaxation (20 atoms, 48 k-points, spin-polarised, 5 steps): 15 s on 16 vCPUs (AMD EPYC).", "PBEsol+U single point with band energies, 2 runs (20 atoms, 180 k-points, spin-polarised): 20 s (bands at 31 k-points) and 36 s (bands at 97 k-points) on 16 vCPUs (AMD EPYC).", "PBEsol+U DFPT permittivity and Born charges with their ground state (20 atoms, 64 k-points, further k-points of its own for the field's response, spin-polarised): 85 s on 16 vCPUs (AMD EPYC).", "phonopy, phonon spectrum and thermal properties from given force constants (20 atoms): 6 s on 4 vCPUs (AMD EPYC).", "phonopy, phonon density of states from given force constants (20 atoms): 4 s on 4 vCPUs (AMD EPYC).", "phonopy, phonon dispersion from given force constants (20 atoms): 2 s on 4 vCPUs (AMD EPYC).", "Together these used 58 vCPU-hours."]}}